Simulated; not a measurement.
{"formula": "NaScPuBr6", "space_group": "P-31c", "property": "refractive index and optical absorption", "method": {"name": "r²SCAN+rVV10 by independent particles, moved to HSE06's gap, without excitons, local fields, phonons or spin–orbit coupling", "program": "dft", "known_error": "We have no test on magnets, and in our tests on 54 other crystals with direct gaps over 1.2 eV, it missed the refractive index measured below the gap by 3% on average."}, "notes": ["Spin–orbit coupling, which is left out, splits a partly filled f shell, and may change the gap and this spectrum markedly.", "The onsets share the error of HSE06's gap. We have no test on such magnets, and in our tests on four magnetic dioxides of actinides HSE06 missed the measured gap by 0.3 eV on average.", "Coordinates of k are in the reciprocal axes of the conventional cell.", "The remaining notes are on the crystal's structure and ground state.", "A partly filled 5f shell has several states in r²SCAN, and a calculation can end in one that is up to 0.1 eV per atom above the lowest, with another gap and another ranking of the magnetic orders.", "r²SCAN puts the filled 5f levels of plutonium too high and the empty ones too low, so the real gap may be much wider than r²SCAN's, as it was by 1.5 to 2 eV in our tests of three dioxides.", "r²SCAN+rVV10 can choose the wrong magnetic order, or give one to a crystal that really has none."], "caution": "Some of these results are doubtful; see the notes after them.", "structure": {"cell": {"a": 7.127, "c": 12.7}, "sites": [["Na", "2b", 0, 0, 0], ["Sc", "2c", "1/3", "2/3", 0.25], ["Pu", "2d", "2/3", "1/3", 0.25], ["Br", "12i", 0.029, 0.3603, 0.1264]], "relaxed_in": "r²SCAN+rVV10", "starting_structure": "a calculated one from the Alexandria database"}, "values": {"refractive_index_at_long_wavelengths": 2.41, "electronic_permittivity": 6.0, "refractive_index_at_589_nm": 1.56, "refractive_index_at_589_nm_by_polarisation": {"across c": 1.47, "along c": 1.93}, "birefringence_at_long_wavelengths": 1.056, "birefringence_at_589_nm": 1.088, "abbe_number": null, "onset_of_direct_absorption_at_1_per_μm_eV": 0.96, "onset_above_band_gap_eV": 0.07, "onset_of_direct_absorption_at_10_per_μm_eV": 0.96, "direct_absorption_at_589_nm_per_μm": 2.8, "efficiency_of_an_ideal_solar_cell_0.5_μm_thick_by_direct_absorption_percent": 27.0}, "ground_state": {"method": "r²SCAN+rVV10", "program": "dft", "energy_above_hull_meV_per_atom": 24, "magnetic_order": "ferromagnetic", "kind_of_order_is_decided_in_this_method": false}, "notes_on_the_results": {"notes": ["Every transition is moved up by 0.72 eV, which makes the least direct gap 0.96 eV, as in HSE06. The band gap in HSE06 is 0.89 eV, and without phonons nothing is absorbed between the two.", "The transition across r²SCAN+rVV10's least direct gap, at a point near k = (0.37, 0.14, 0.17), is weak: its Kane energy 2|p|²/m is 0.07 eV, as a mean over polarisations (0.10 across c and 0.00 along c). Several states lie at each end, and the Kane energy is summed over those at one end. No transition at that point up to 3.0 eV higher has a mean Kane energy of 1 eV. But absorption is strong just above that gap, so the transition across the least direct gap doesn't describe the edge.", "Some polarisation reaches 1 per μm at 0.96 eV, and at 1.20 eV all of them do, a spread of 0.24 eV. By axis, it is first reached at 0.96 eV across c and 1.20 eV along c.", "Up to 8 eV, the mean ε₂, smoothed by 0.1 eV, has 5 peaks, of which the lowest in energy and the most prominent are 8.8 at 1.0 eV, 0.77 at 3.1 eV, 2.6 at 5.6 eV and 3.3 at 6.7 eV.", "Light of 589 nm lies above the direct gap, so the index there is the real part of a complex one, which we haven't tested and which can change fast with the wavelength. The mean index rises by 0.0686 from 656 to 486 nm, for an Abbe number of 8.2, which doesn't count, since the crystal absorbs at or near those wavelengths.", "The mean indices, the absorption, its onsets and the efficiency are from n and k averaged over the three principal polarisations, whose permittivities are the eigenvalues of the complex tensor. The electronic permittivity is the mean of those eigenvalues in the static limit, and so needn't be the mean index squared. At 589 nm the three polarisations have indices of 0.85, 1.91 and 1.93, and coefficients 4πk/λ of 5.1, 3.1 and 0.40 per μm. The calculated state has less symmetry than the space group, so the principal polarisations aren't those that the space group singles out, and this spectrum is that of one domain. A figure across c is from ε averaged over that plane. The onsets that are given for single polarisations are for linear ones, which needn't be these. Where the polarisations differ much, a real film or powder can be far from their mean, depending on its grains' size and orientation.", "Sunlight (AM1.5G) offers 52.1 mA/cm² above the band gap of 0.89 eV, of which a film 500 nm thick on a mirror, with no reflection at its front, absorbs 49.0 by direct transitions. With only the radiative loss of a perfect absorber with that gap, a film's efficiency would be 27.0%. That is as uncertain as the absorption near the edge.", "The shift exceeds the gap that it corrects, so the strength of the absorption near the edge is uncertain. Where that absorption is strong, the index is uncertain too, even at long wavelengths. In a magnet one shift for all transitions is crude, and those within an ion's own shell, which colour many such crystals, are missing. Its magnetic order, with its orbitals, has less symmetry than the given structure, and so adds to any difference between polarisations. Domains, or warmth, would average that part out. With Pu, spin–orbit coupling could lower the edge by anything from almost nothing to about 1.2 eV, and no value from this spectrum is corrected for that. If p, d or f levels of Pu form a band edge, spin–orbit coupling mixes them, which can brighten a weak or forbidden transition, though not one that parity forbids, and can shrink the spread between polarisations. r²SCAN+rVV10 misplaces the f levels of Pu, so the transitions from or to them are unreliable.", "The order of its orbitals, or a slight distortion, splits polarisations that the given structure makes alike, so the spread of the onsets is unsure, and the birefringence may owe something to that order.", "The remaining notes are on the crystal's structure and ground state.", "The ground state's moments on plutonium are the spins alone, without the orbital moments that spin–orbit coupling brings. The real moments on plutonium, and their order, may be quite different, or they may vanish.", "The magnetic order is undecided, since the lowest states are too close to rank with confidence.", "A distortion to a lower symmetry strains the crystal by up to 0.7% and shifts atoms by up to 0.05 Å, which is averaged out in the structure that is given."]}, "run_times": {"this_property": ["HSE06 single point with band energies, 2 runs (18 atoms, 18 k-points, spin-polarised): 14 min (bands at 6 k-points) and 16 min (bands at 8 k-points) on 16 vCPUs (Intel Xeon).", "HSE06 single point with band energies (18 atoms, 18 k-points, bands at 6 k-points, spin-polarised): 8.3 min on 32 vCPUs (Intel Xeon).", "PBEsol+U single point, 2 runs (18 atoms, 4 k-points, spin-polarised): 22 to 32 s each on 4 vCPUs (Intel Xeon).", "PBEsol+U search for the lowest filling of the orbitals (18 atoms, 4 k-points, spin-polarised, light settings): 44 s on 4 vCPUs (Intel Xeon).", "r²SCAN+rVV10 single point with independent-particle optics, 2 runs (18 atoms, 75 k-points, spin-polarised): 2.6 min (1 k-point for the optics, 58 empty bands) and 34 min (132 empty bands, k·p interpolation between the k-points) on 16 vCPUs (Intel Xeon).", "Together these used 22 vCPU-hours."]}}